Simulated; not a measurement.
{"formula": "Ag3PSe4", "space_group": "Pmn2_1", "property": "core-level shift in X-ray photoemission", "of": {"line": "Ag 3d", "reference": "silver, in space group 225"}, "method": {"name": "r²SCAN without spin–orbit coupling, with a core electron taken out of one atom in a supercell of 32 atoms, and the valence electrons relaxed (ΔSCF). Our own script subtracts the reference crystal's result", "program": "VASP 6.6.1, with our DFT code and pydefect 0.10.1 for a charged supercell's images", "known_error": "In our tests on 31 lines of mostly covalent crystals with a gap and no oxygen or halogen, it missed the measured shifts by 0.3 eV on average, usually too high, and by about 0.9 in diamond, AlN and ZnS, while in ionic oxides most shifts were about 1 eV too high."}, "notes": ["The hole leaves the supercell charged. The screening part includes a correction of +0.28 eV for its periodic images, with the electrons' permittivity of 8.0 to 8.3 that our DFT code gives in r²SCAN.", "Counted from the valence band's top, as the known error's measurements of such crystals are too, a shift tells as much of that top as of the atom's charge. Counted from the Fermi level, as most spectra are, the line would lie higher by up to that top's real distance from the conduction band. The top is r²SCAN's, whose error differs between kinds of state, so a small shift between two crystals with unlike tops may be the functional's.", "The sites of Ag are numbered as the structure lists them, and a value without a site is the mean over its atoms.", "A positive shift is a higher binding energy than the reference's. The initial-state part is from the level's depth in the ground state, and the screening part is positive where the hole is screened less well than in the reference. Satellites, vibrations and surfaces are left out.", "The level's depth is from the crystal's own cell, and the screening part from two runs of the supercell with the same settings, with the hole and without. There the hole's atom is a species of its own, and the others may have softer PAW files.", "The reference was calculated at its measured structure.", "The remaining notes are on the crystal's structure and ground state.", "r²SCAN puts Cu's and Ag's filled d levels too high, so such a compound's gap is typically 0.6 to 1.1 eV too narrow, and can close."], "caution": "The crystal's structure or ground state is in some doubt; see the notes after the results.", "values": {"binding_energy_from_the_valence_band_top_eV": 367.78, "binding_energy_shift_eV": -0.52, "initial_state_part_eV": -1.29, "screening_part_eV": 0.77, "binding_energy_from_the_valence_band_top_by_site_eV": {"Ag1": 367.81, "Ag2": 367.76}, "binding_energy_shift_by_site_eV": {"Ag1": -0.49, "Ag2": -0.54}, "initial_state_part_by_site_eV": {"Ag1": -1.26, "Ag2": -1.31}, "screening_part_by_site_eV": {"Ag1": 0.76, "Ag2": 0.77}, "counted_from": "the valence band's top", "reference_counted_from": "the Fermi level"}, "structure": {"cell": {"a": 7.959, "b": 7.343, "c": 6.674}, "sites": [["Ag", "2a", 0, 0.1622, 0], ["Ag", "4b", 0.2045, 0.2793, 0.3778], ["P", "2a", 0, 0.7984, 0.4077], ["Se", "2a", 0, 0.0645, 0.5694], ["Se", "2a", 0, 0.8105, 0.0744], ["Se", "4b", 0.2252, 0.6372, 0.5032]], "relaxed_in": "r²SCAN", "starting_structure": "a calculated one from the Materials Project"}, "ground_state": {"method": "r²SCAN", "program": "our DFT code", "energy_above_hull_meV_per_atom": 2, "magnetic_order": "none"}, "notes_on_the_results": {"notes": ["The remaining notes are on the crystal's structure and ground state.", "The crystal's relaxation moved far from the starting structure."]}, "run_times": {"this_property": ["Our DFT code, r²SCAN DFPT permittivity and Born charges with their ground state (16 atoms, 96 k-points, further k-points of its own for the field's response): 77 s on 16 vCPUs (AMD EPYC).", "pydefect, image-charge correction: 1 s on 4 vCPUs (Intel Xeon).", "Its runs, timed or not, include those on its reference."]}}